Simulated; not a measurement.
{"formula": "CaSi2O5", "space_group": "C2/c", "property": "the elastic constants, and the bulk, shear and Young's moduli", "method": {"name": "small strains, starting from the crystal as relaxed in revPBE", "program": "our DFT code", "run_in": "revPBE", "as_run": ["Our DFT code strained the relaxed crystal, in revPBE."], "by_quantity": ["bulk modulus: revPBE, Hill's mean"], "in_general": "The cell is strained slightly along each independent direction, its atoms are relaxed, and the elastic constants are read from the stresses, in the ground state's own method and magnetic order. The moduli are Hill's means for a dense polycrystal at 0 K. They say how a perfect crystal gives at first, and nothing of when it yields or breaks. Our DFT code, VASP or ABINIT gives the forces and stresses, and our own scripts fit the constants to them. Outside our DFT code they also relax the atoms, and they correct VASP's stress for its cutoff."}, "notes": ["Our DFT code strained the relaxed crystal, in revPBE."], "structure": {"cell": {"a": 6.5, "b": 8.509, "c": 6.682, "beta": 113.81}, "sites": [["Ca", "4e", 0, 0.3276, 0.25], ["Si", "4a", 0, 0, 0], ["Si", "4e", 0, 0.6854, 0.25], ["O", "4e", 0, 0.0592, 0.25], ["O", "8f", 0.0935, 0.2011, 0.6029], ["O", "8f", 0.1976, 0.4345, 0.9092]], "relaxed_in": "revPBE", "starting_structure": "a guess that was made from an entry of the Crystallography Open Database, and that a learned potential may have relaxed"}, "values": {"bulk_modulus_in_GPa": 153, "shear_modulus_in_GPa": 77, "Young's_modulus_in_GPa": 198}, "notes_on_the_results": {"notes": ["Elastic constants in GPa (atoms relaxed under strains of about 1%, x along a and y in the plane of a and b): C₁₁ = 223, C₁₂ = 79.9, C₁₃ = 79.0, C₂₂ = 360, C₂₃ = 103, C₃₃ = 325, C₄₄ = 36.7, C₅₅ = 95.5, C₆₆ = 86.7, C₁₅ = 37.1, C₂₅ = 7.5, C₃₅ = −7.2, C₄₆ = 17.1.", "A polycrystal, by Hill's mean: bulk modulus 153 GPa, shear modulus 77.1 GPa, Young's modulus 198 GPa, Poisson's ratio 0.28."]}, "run_times": {"this_calculation": ["Our DFT code, revPBE relaxation in a fixed cell for the elastic constants, 9 runs (16 atoms, 120 k-points): from 5 s (1 step) to 12 s (5 steps) on 16 vCPUs, summing to 80 s."]}}